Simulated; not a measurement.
{"material": "amorphous Si₉₄B₆ oxide", "family": "silicate glasses and oxynitrides", "design": {"base": "Si", "second": "B", "second_percent": 6, "third": null, "third_percent": 0, "fourth": null, "fourth_percent": 0, "nitrogen": 0}, "nominal_atomic_percent": {"B": 2.02, "O": 66.33, "Si": 31.65}, "method": "One cell of this glass, which learned potentials quenched from the melt and DFT then relaxed. One cell's values scatter about the glass's. Springs kept the hot anions from pairing. So fast a quench leaves more disorder than a real glass has, and the composition may really crystallise or unmix. VASP then calculated the cells in r²SCAN+rVV10 at one k-point, without spin. A learned potential proposes how the ions follow a strain or a field, and directions in which it slides are pinned. That can leave one cell's modulus a fifth too high. The moduli are Voigt's averages, an upper bound. Neighbours are counted within 1.32 times the cation's usual distance to its three nearest anions, and their means are over the cations. The mean bond length averages each kind of bond's median. The formation energy is from the elements' crystals and molecules, with no correction. The electrons' responses are plain r²SCAN's. The spectrum is of independent electrons on a finer mesh, with the empty bands raised by HSE06's shift. Tauc's line is fitted where α is 30,000 to 200,000 per cm, and no gap is given where it ends well below the cells' lowest transitions. The index is at 633 nm, from ε∞ in a finite field, with that spectrum's dispersion.", "check_against_measurements": {"summary": "Against measurements on dense films and bulk glasses of oxides and oxynitrides, this method's mean error, and its root-mean-square error in a change, were: density 1% low and 5% (45 cases); Young's modulus 18% low and 21% (29 cases); index 1% high and 3% (34 cases); dielectric constant κ 3% low and 37% (76 cases); Tauc gap 13% low and 23% (31 cases, and 1 with no value). Over amorphous materials of all sorts, they were 1% high and 2% for 50 bond lengths, and 1% high and 13% for 53 coordination numbers. No formation energy or thermal conductivity was compared.", "properties": {"density": {"bar": "met", "least_change_taken_as_resolved": "12%"}, "Young's modulus": {"bar": "missed, with an error in a change of 21% (23% among films), against a bar of 11% and 64% for predicting no change", "least_change_taken_as_resolved": "26%"}, "refractive index": {"bar": "missed, with an error in a change of 4.1% among films, against a bar of 3.5% and 19% for predicting no change", "least_change_taken_as_resolved": "7%"}, "dielectric constant κ": {"bar": "missed, with an error in a change of 37% (45% among films), against a bar of 15% and 90% for predicting no change", "least_change_taken_as_resolved": "57%"}, "Tauc gap": {"bar": "missed, with an error in a change of 23%, against a bar of 9% and 39% for predicting no change", "least_change_taken_as_resolved": "26%"}, "mean bond length": {"bar": "missed, with an error in a change of 2.7% among films, against a bar of 2% and 22% for predicting no change", "least_change_taken_as_resolved": "4%"}, "mean coordination number": {"bar": "missed, with an error in a change of 13% (15% among films), against a bar of 10% and 69% for predicting no change", "least_change_taken_as_resolved": "17%"}}}, "atoms_in_the_cell": {"B": 2, "O": 67, "Si": 32}, "density_g_per_cm3": 2.139, "youngs_modulus_gpa": 60.257, "mean_coordination": 3.941, "mean_bond_length_angstrom": 1.609, "formation_energy_ev_per_atom": -2.941, "static_dielectric_constant": 3.581, "refractive_index": 1.448, "tauc_gap_ev": 8.318, "bulk_modulus_gpa": 27.756, "shear_modulus_gpa": 26.471, "electronic_dielectric_constant": 2.078, "hse06_gap_between_levels_at_gamma_ev": 7.246, "failures": [], "structure_from_the_learned_potential": {"cubic_cell_side_angstrom": 11.577, "positions_angstrom": {"B": [[1.875, 9.123, 2.359], [7.132, 6.415, 5.56]], "O": [[3.825, 6.792, 10.392], [3.257, 0.883, 0.852], [4.813, 8.769, 9.047], [4.228, 5.296, 5.307], [9.776, 4.847, 2.537], [10.714, 7.463, 9.626], [3.558, 10.265, 10.945], [10.116, 0.498, 11.303], [4.711, 1.726, 5.979], [10.047, 7.365, 3.124], [10.593, 6.448, 0.537], [2.113, 5.881, 0.494], [1.315, 11.146, 6.504], [8.058, 0.859, 9.591], [2.35, 7.884, 2.147], [10.629, 6.384, 5.637], [3.26, 10.772, 8.386], [5.953, 0.185, 4.235], [10.314, 11.381, 5.783], [10.949, 9.899, 10.1], [11.01, 4.006, 4.867], [10.756, 9.853, 1.024], [4.803, 7.455, 3.897], [3.049, 5.571, 2.997], [5.75, 2.75, 3.86], [5.793, 1.894, 8.478], [1.651, 2.394, 2.346], [8.286, 7.235, 11.289], [10.007, 8.793, 5.386], [6.907, 5.081, 5.716], [11.489, 4.837, 7.522], [2.385, 5.139, 7.073], [6.237, 7.309, 6.075], [4.223, 3.129, 1.777], [6.857, 4.685, 11.063], [10.607, 2.413, 2.873], [10.5, 2.114, 9.349], [1.361, 3.109, 8.718], [1.144, 11.23, 11.426], [2.553, 10.169, 1.818], [9.828, 10.453, 3.401], [11.486, 1.798, 6.953], [6.912, 3.26, 1.599], [1.578, 5.608, 9.516], [8.722, 2.752, 11.25], [8.197, 6.873, 4.854], [1.038, 9.291, 8.35], [3.642, 1.225, 3.5], [0.202, 0.213, 2.264], [5.628, 11.216, 9.736], [7.903, 10.237, 5.145], [9.154, 4.331, 6.667], [1.457, 8.016, 10.572], [9.022, 5.527, 9.859], [0.992, 0.452, 8.886], [8.525, 3.4, 4.296], [6.213, 2.028, 10.997], [0.546, 5.936, 2.577], [6.477, 0.02, 6.809], [4.547, 6.163, 7.993], [3.581, 7.619, 6.181], [5.269, 9.629, 5.477], [0.72, 9.328, 3.088], [6.414, 6.751, 9.576], [7.208, 2.548, 6.403], [0.705, 1.216, 4.566], [5.577, 5.141, 2.928]], "Si": [[2.626, 11.022, 0.452], [1.666, 10.782, 8.049], [4.328, 10.253, 9.516], [11.148, 10.844, 11.373], [9.497, 10.255, 4.965], [0.267, 8.641, 9.637], [0.166, 0.573, 5.93], [0.299, 1.884, 8.522], [3.187, 1.92, 2.092], [0.41, 1.603, 3.031], [5.622, 3.585, 2.495], [9.772, 6.727, 10.731], [2.242, 6.58, 10.63], [9.73, 7.353, 4.727], [6.032, 1.583, 6.929], [6.426, 1.05, 9.716], [10.605, 4.87, 6.195], [7.539, 6.011, 10.436], [1.345, 4.667, 8.226], [7.924, 3.817, 5.748], [11.147, 10.324, 2.51], [4.415, 5.872, 3.786], [3.662, 6.03, 6.651], [6.419, 10.766, 5.419], [10.595, 6.181, 2.143], [4.961, 1.455, 4.39], [4.896, 7.149, 9.23], [4.961, 8.064, 5.406], [9.348, 1.552, 10.344], [2.004, 6.314, 2.042], [7.195, 3.187, 0.018], [9.979, 3.676, 3.638]]}}, "structure_relaxed_by_dft": {"cubic_cell_side_angstrom": 11.565, "positions_angstrom": {"B": [[1.873, 9.111, 2.365], [7.13, 6.409, 5.548]], "O": [[3.813, 6.796, 10.373], [3.257, 0.879, 0.848], [4.822, 8.759, 9.026], [4.235, 5.288, 5.3], [9.744, 4.844, 2.535], [10.696, 7.455, 9.609], [3.551, 10.248, 10.917], [10.105, 0.493, 11.299], [4.679, 1.735, 5.993], [10.042, 7.365, 3.105], [10.594, 6.425, 0.526], [2.112, 5.866, 0.498], [1.319, 11.13, 6.481], [8.052, 0.871, 9.578], [2.331, 7.863, 2.156], [10.626, 6.379, 5.618], [3.274, 10.76, 8.354], [5.936, 0.207, 4.25], [10.306, 11.379, 5.769], [10.932, 9.893, 10.074], [10.992, 3.997, 4.853], [10.753, 9.825, 1.018], [4.789, 7.454, 3.897], [3.045, 5.552, 3.002], [5.725, 2.771, 3.88], [5.779, 1.912, 8.488], [1.648, 2.403, 2.325], [8.286, 7.215, 11.284], [9.988, 8.789, 5.376], [6.893, 5.076, 5.705], [11.483, 4.835, 7.508], [2.393, 5.125, 7.073], [6.24, 7.315, 6.062], [4.23, 3.131, 1.769], [6.854, 4.673, 11.069], [10.588, 2.409, 2.854], [10.498, 2.106, 9.343], [1.368, 3.107, 8.716], [1.146, 11.205, 11.408], [2.559, 10.147, 1.808], [9.81, 10.444, 3.391], [11.484, 1.802, 6.944], [6.923, 3.248, 1.623], [1.563, 5.616, 9.504], [8.725, 2.75, 11.253], [8.195, 6.858, 4.836], [1.054, 9.277, 8.344], [3.628, 1.236, 3.495], [0.203, 0.212, 2.251], [5.625, 11.209, 9.722], [7.888, 10.249, 5.145], [9.141, 4.33, 6.654], [1.438, 8.009, 10.583], [9.013, 5.508, 9.84], [1.002, 0.446, 8.87], [8.505, 3.38, 4.294], [6.213, 2.019, 11.008], [0.54, 5.904, 2.578], [6.449, 0.026, 6.823], [4.56, 6.149, 7.983], [3.578, 7.608, 6.187], [5.255, 9.628, 5.478], [0.721, 9.331, 3.101], [6.409, 6.732, 9.575], [7.189, 2.541, 6.403], [0.705, 1.224, 4.549], [5.583, 5.15, 2.918]], "Si": [[2.63, 11.005, 0.446], [1.677, 10.769, 8.028], [4.331, 10.242, 9.494], [11.136, 10.826, 11.357], [9.481, 10.253, 4.959], [0.266, 8.632, 9.623], [0.172, 0.581, 5.915], [0.308, 1.88, 8.515], [3.186, 1.926, 2.079], [0.41, 1.607, 3.011], [5.623, 3.589, 2.501], [9.768, 6.706, 10.714], [2.234, 6.575, 10.625], [9.722, 7.348, 4.71], [6.005, 1.591, 6.938], [6.42, 1.055, 9.716], [10.595, 4.866, 6.183], [7.534, 5.995, 10.433], [1.345, 4.663, 8.222], [7.905, 3.808, 5.744], [11.133, 10.312, 2.505], [4.414, 5.868, 3.779], [3.666, 6.015, 6.647], [6.403, 10.767, 5.427], [10.58, 6.167, 2.136], [4.935, 1.471, 4.401], [4.897, 7.14, 9.22], [4.953, 8.062, 5.405], [9.344, 1.552, 10.339], [1.997, 6.293, 2.048], [7.197, 3.176, 0.04], [9.954, 3.665, 3.627]]}}, "run_times": ["melt and quench on the learned potential PET-MAD-S 1.6, 6 runs (101 atoms): 6,610 to 9,599 s each on 4 vCPUs (AMD EPYC).", "r²SCAN+rVV10 relaxation in VASP, 6 runs (101 atoms): 222 to 418 s each on 16 vCPUs (AMD EPYC, Intel Xeon).", "r²SCAN response to a field in VASP, 4 runs (101 atoms): 760 to 2,223 s each on 16 vCPUs (AMD EPYC, Intel Xeon).", "r²SCAN response to a field in VASP (again, by damped steps, as the Born charges had missed their sum rule), 2 runs (101 atoms): 896 to 1,574 s each on 16 vCPUs (AMD EPYC, Intel Xeon).", "r²SCAN+rVV10 force constants in VASP, 4 runs (101 atoms): 462 to 653 s each on 16 vCPUs (Intel Xeon).", "r²SCAN+rVV10 elastic constants in VASP, 5 runs (101 atoms): 602 to 903 s each on 16 vCPUs (AMD EPYC, Intel Xeon).", "HSE06 levels in VASP, 4 runs (101 atoms): 121 to 210 s each on 16 vCPUs (AMD EPYC, Intel Xeon).", "r²SCAN optical spectrum in VASP, 4 runs (101 atoms): 443 to 631 s each on 16 vCPUs (AMD EPYC, Intel Xeon).", "r²SCAN+rVV10 elastic constants in VASP, with no result: 966 s on 16 vCPUs (AMD EPYC)."]}